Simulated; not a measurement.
{"material": "amorphous Ge₃₀Se₇₀", "family": "infrared chalcogenide glasses", "design": {"base": "Se", "second": "Ge", "second_percent": 30, "third": null, "third_percent": 0, "fourth": null, "fourth_percent": 0}, "nominal_atomic_percent": {"Ge": 30.0, "Se": 70.0}, "method": "One cell of this glass, which learned potentials quenched from the melt and DFT then relaxed. One cell's values scatter about the glass's. The melts were cooled under a load, which was chosen to bring six trial glasses near their measured densities. So fast a quench leaves more disorder than a real glass has, and the composition may really crystallise or unmix. VASP then calculated the cells in r²SCAN+rVV10 at one k-point, without spin. A cell counts as relaxed if no force is over 0.15 eV/Å. A learned potential proposes how the ions follow a strain or a field, and directions in which it slides are pinned. That can leave one cell's modulus a fifth too high. The moduli are Voigt's averages, an upper bound. Neighbours are counted within 0.4 Å of the sum of their covalent radii but not across four-membered rings, and their means are over the atoms. The mean bond length averages each kind of bond's median. The formation energy is from the elements' crystals and molecules, whose runs had their own cutoff and k-meshes, with no correction. The electrons' responses are plain r²SCAN's. The spectrum is of independent electrons on a finer mesh, with the empty bands raised by HSE06's shift. Tauc's line is fitted where α is 100,000 to 400,000 per cm. The index is at 1550 nm, from that spectrum alone. The index leaves out the defects' absorption, below the Tauc gap or under 0.25 eV in r²SCAN. A nearly gapless cell's index can be a fifth from the others'.", "check_against_measurements": {"summary": "Against measurements on chalcogenide films and glasses, this method's mean error, and its root-mean-square error in a change, were: density 3% low and 4% (32 cases, and 1 with no value); Young's modulus 14% low and 20% (32 cases); index 7% high and 11% (18 cases); dielectric constant κ 4% high and 24% (8 cases, and 2 with no value); Tauc gap 22% low and 29% (27 cases). Over amorphous materials of all sorts, they were 1% high and 2% for 50 bond lengths, and 1% high and 13% for 53 coordination numbers. Between like materials the Tauc gap did no better than predicting no change. There were too few cases to judge dielectric constant κ. No formation energy or thermal conductivity was compared.", "properties": {"density": {"bar": "met", "least_change_taken_as_resolved": "10%"}, "Young's modulus": {"bar": "missed, with an error in a change of 20%, against a bar of 13% and 44% for predicting no change", "least_change_taken_as_resolved": "22%"}, "refractive index": {"bar": "missed, with an error in a change of 11%, against a bar of 3.5% and 22% for predicting no change", "least_change_taken_as_resolved": "13%"}, "mean bond length": {"bar": "missed, with an error in a change of 2.7% among films, against a bar of 2% and 22% for predicting no change", "least_change_taken_as_resolved": "4%"}, "mean coordination number": {"bar": "missed, with an error in a change of 13% (15% among films), against a bar of 10% and 69% for predicting no change", "least_change_taken_as_resolved": "17%"}}, "failed": {"Tauc gap, between like materials": "an error in a change of 29%, against a bar of 9% and 24% for predicting no change"}}, "atoms_in_the_cell": {"Ge": 30, "Se": 70}, "density_g_per_cm3": 4.109, "youngs_modulus_gpa": 15.849, "mean_coordination": 2.6, "mean_bond_length_angstrom": 2.377, "formation_energy_ev_per_atom": -0.187, "static_dielectric_constant": 8.178, "refractive_index": 2.441, "tauc_gap_ev": 1.661, "bulk_modulus_gpa": 12.274, "shear_modulus_gpa": 6.168, "electronic_dielectric_constant": 5.937, "hse06_gap_between_levels_at_gamma_ev": 1.546, "failures": [], "structure_from_the_learned_potential": {"cubic_cell_side_angstrom": 14.576, "positions_angstrom": {"Ge": [[6.704, 11.074, 8.373], [14.515, 12.579, 9.906], [1.054, 3.1, 1.41], [1.502, 6.687, 11.602], [10.379, 5.377, 9.816], [6.148, 0.056, 8.973], [12.392, 8.077, 7.893], [8.977, 0.592, 14.463], [2.543, 0.36, 8.135], [8.767, 7.87, 7.394], [12.435, 7.422, 11.009], [10.302, 11.79, 0.584], [3.963, 2.939, 14.112], [0.511, 6.528, 5.791], [6.187, 9.234, 12.768], [7.169, 9.694, 4.687], [2.569, 5.633, 8.896], [13.402, 5.877, 2.625], [0.714, 9.005, 3.171], [10.5, 2.702, 12.311], [5.017, 5.986, 12.912], [5.077, 3.174, 7.893], [13.821, 14.102, 6.727], [5.24, 12.231, 11.347], [12.59, 12.023, 12.961], [9.072, 1.996, 3.532], [3.353, 0.286, 1.811], [11.041, 0.635, 6.016], [12.099, 3.108, 0.855], [1.785, 11.824, 2.715]], "Se": [[12.457, 13.264, 10.926], [14.053, 7.391, 12.691], [7.284, 11.168, 11.936], [8.675, 5.622, 8.25], [2.111, 7.51, 4.366], [10.711, 10.533, 13.167], [1.634, 2.547, 13.762], [1.444, 4.751, 7.003], [0.8, 5.444, 1.413], [5.976, 5.982, 0.498], [11.341, 5.194, 1.625], [12.306, 0.855, 8.003], [13.214, 8.207, 2.368], [0.268, 11.342, 13.189], [4.568, 14.032, 7.268], [4.773, 0.722, 14.523], [7.251, 7.522, 5.643], [5.279, 0.006, 11.154], [12.696, 3.045, 13.146], [13.358, 5.18, 4.883], [8.584, 14.271, 3.886], [3.879, 12.053, 13.239], [10.374, 6.564, 11.86], [7.092, 2.219, 8.72], [3.856, 9.699, 13.143], [9.927, 0.405, 12.342], [8.999, 4.0, 13.631], [12.579, 13.936, 4.714], [3.195, 2.407, 9.094], [6.543, 4.321, 4.874], [10.554, 1.349, 1.617], [5.514, 9.283, 3.034], [9.137, 10.973, 4.189], [4.951, 5.455, 8.586], [10.274, 10.127, 2.315], [7.261, 3.397, 2.864], [4.418, 4.405, 1.391], [4.971, 3.755, 12.133], [1.222, 0.696, 6.198], [1.456, 4.528, 10.707], [0.728, 10.628, 11.01], [10.519, 3.038, 9.979], [12.261, 13.159, 0.46], [13.703, 2.031, 2.196], [4.564, 10.98, 9.446], [1.496, 14.351, 10.185], [8.936, 14.134, 6.211], [2.854, 6.773, 13.546], [2.702, 2.294, 2.946], [6.241, 7.292, 11.374], [8.266, 9.414, 9.129], [14.25, 11.951, 7.649], [1.417, 13.622, 1.217], [10.564, 2.818, 5.146], [12.676, 5.881, 9.041], [14.45, 8.541, 6.892], [4.874, 13.558, 3.056], [2.262, 7.861, 9.686], [7.4, 2.345, 14.281], [4.868, 2.763, 5.58], [2.207, 9.813, 1.523], [0.005, 11.084, 4.089], [7.619, 8.777, 0.037], [7.922, 13.048, 9.03], [8.239, 13.085, 0.659], [10.804, 8.195, 6.208], [3.279, 12.483, 4.402], [11.986, 9.41, 9.8], [6.076, 11.263, 6.101], [6.513, 10.443, 1.298]]}}, "structure_relaxed_by_dft": {"cubic_cell_side_angstrom": 14.603, "positions_angstrom": {"Ge": [[6.829, 11.242, 8.385], [14.442, 12.612, 9.863], [1.186, 3.073, 1.379], [1.556, 6.862, 11.892], [10.437, 5.212, 9.75], [6.089, 0.197, 8.896], [12.142, 7.617, 7.802], [9.014, 0.578, 14.555], [2.534, 0.419, 8.106], [8.679, 7.94, 7.593], [13.125, 6.809, 10.84], [10.261, 11.796, 0.56], [4.162, 2.942, 14.145], [0.491, 6.478, 5.829], [6.089, 9.457, 12.863], [7.072, 9.694, 4.785], [2.477, 5.749, 9.107], [13.556, 5.759, 2.584], [0.704, 8.95, 3.22], [10.491, 2.558, 12.206], [5.204, 6.078, 12.997], [4.939, 3.38, 7.918], [13.896, 14.174, 6.722], [5.126, 12.382, 11.23], [12.48, 12.07, 12.898], [9.163, 1.92, 3.59], [3.46, 0.238, 1.766], [11.148, 0.737, 6.101], [12.196, 2.977, 0.726], [1.839, 11.761, 2.664]], "Se": [[12.396, 13.35, 10.881], [14.241, 7.678, 12.928], [7.143, 11.407, 12.023], [8.377, 5.855, 8.722], [2.118, 7.496, 4.439], [10.581, 10.603, 13.128], [1.831, 2.537, 13.779], [1.444, 4.791, 7.168], [0.933, 5.413, 1.347], [6.222, 5.891, 0.525], [11.54, 5.117, 1.449], [12.498, 0.985, 8.041], [13.221, 8.1, 2.509], [0.118, 11.392, 13.118], [4.548, 14.172, 7.185], [4.929, 0.686, 14.549], [6.822, 7.758, 6.128], [5.146, 0.149, 11.055], [12.734, 2.625, 13.056], [13.588, 4.936, 4.798], [8.87, 14.173, 3.975], [3.645, 12.212, 13.027], [10.905, 6.035, 11.892], [7.002, 2.338, 8.452], [3.722, 9.841, 13.103], [9.794, 0.277, 12.384], [9.16, 3.973, 13.585], [12.608, 14.04, 4.734], [3.099, 2.48, 9.112], [6.72, 4.453, 4.917], [10.669, 1.271, 1.636], [5.385, 9.257, 3.17], [9.074, 10.888, 4.133], [4.866, 5.536, 8.936], [10.312, 10.12, 2.285], [7.289, 3.248, 2.962], [4.586, 4.41, 1.406], [5.083, 3.841, 12.151], [1.294, 0.66, 6.113], [1.447, 4.678, 10.96], [0.482, 10.605, 10.949], [10.219, 2.832, 9.89], [12.236, 13.146, 0.419], [13.848, 1.957, 2.073], [4.613, 11.093, 9.298], [1.414, 14.389, 10.121], [9.084, 14.188, 6.325], [3.112, 6.941, 13.704], [2.818, 2.247, 2.919], [6.456, 7.479, 11.55], [8.504, 9.731, 9.171], [14.195, 11.99, 7.604], [1.537, 13.573, 1.159], [10.61, 2.883, 5.165], [12.2, 5.248, 8.162], [14.189, 8.378, 6.862], [4.945, 13.565, 3.11], [2.271, 7.977, 9.867], [7.531, 2.399, 14.424], [4.614, 3.628, 5.561], [2.155, 9.707, 1.494], [0.046, 11.083, 4.074], [7.486, 9.152, 0.185], [7.906, 13.27, 9.121], [8.237, 13.139, 0.822], [10.533, 8.111, 6.15], [3.327, 12.424, 4.362], [11.808, 8.777, 9.778], [6.512, 11.636, 6.058], [6.216, 10.646, 1.505]]}}, "run_times": ["melt and quench on a learned NEP in LAMMPS, and an anneal on PET-MAD-S 1.6, 6 runs (100 atoms): 702 to 845 s each on 4 vCPUs (AMD EPYC, Intel Xeon).", "r²SCAN+rVV10 relaxation in VASP, 6 runs (100 atoms): 324 to 1,566 s each on 16 vCPUs (AMD EPYC, Intel Xeon).", "r²SCAN response to a field in VASP, 4 runs (100 atoms): 1,149 to 2,587 s each on 16 vCPUs (AMD EPYC, Intel Xeon).", "r²SCAN+rVV10 force constants in VASP, 4 runs (100 atoms): 496 to 670 s each on 16 vCPUs (AMD EPYC).", "r²SCAN+rVV10 elastic constants in VASP, 6 runs (100 atoms): 757 to 1,183 s each on 16 vCPUs (AMD EPYC, Intel Xeon).", "HSE06 levels in VASP, 4 runs (100 atoms): 161 to 279 s each on 16 vCPUs (AMD EPYC, Intel Xeon).", "r²SCAN optical spectrum in VASP, 4 runs (100 atoms): 405 to 673 s each on 16 vCPUs (AMD EPYC, Intel Xeon)."]}